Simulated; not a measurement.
{"formula": "TlPrP2S7", "space_group": "P2_1/c", "property": "orbital make-up of the electronic states", "method": {"name": "r²SCAN+rVV10, with Löwdin's projections of the states", "program": "our DFT code", "known_error": "In our tests on 61 crystals, our DFT code and VASP agreed within 0.05 eV on a centre and 1 point on a share nine times in ten, but another choice of orbitals often changes a share by 10 to 60% of itself, and typically moves a centre by 0.1 eV, or by 0.3 for an early metal's d and 0.7 for a metal's p."}, "notes": ["Our DFT code projects the states on free atoms' orbitals, made orthogonal by Löwdin's method, and our own script averages over energy, so counts and shares are approximate.", "A shell's centre is the mean energy of the middle 80% of its filled states, over all its element's atoms, and its marks are the means around their 10% and 90% points. Its count includes its share of the bonds, so a formally empty shell has one too.", "Energies are from the valence-band top, and states are counted down to −17 eV. A shell may have gaps between its marks, so its centre is a mean and needn't be a level. Weight in a distant band can pull a mark far out, and the centre too.", "The shares of the highest filled and the lowest empty state are means over any states that are degenerate with them. Those within 0.3 eV can differ, since a flatter band nearby can outweigh that state.", "The rest of the states lies in shells that aren't named, such as most elements' outer s, or in no orbital, as between the atoms. Most metals' empty p shells aren't projected on, so their neighbours' counts and shares take in part of that weight.", "The d shell of Pr is wide enough to take in part of the neighbours' states, so its weight in the filled states can be too high.", "These states are calculated without spin–orbit coupling, which would split Tl 6p.", "The remaining notes are on the crystal's structure and ground state.", "Pr is calculated as trivalent, with its 4f electrons held in the core, so their moment and levels are left out. Its PAW file is pslibrary's, regenerated with an added f projector that was set by agreement with VASP.", "The gap in r²SCAN+rVV10 is usually too narrow, but the 4f levels that are left out, above all Pr's and Tb's, can really lie inside a wide gap, and make the real one narrower still.", "The ground state's values with spin–orbit coupling are our DFT code's without it, plus the changes that VASP finds in r²SCAN, since our DFT code can't add it with our PAW files that hold 4f electrons in the core."], "structure": {"cell": {"a": 9.668, "b": 12.28, "c": 9.052, "beta": 90.42}, "sites": [["Tl", "4e", 0.1044, 0.19, 0.1263], ["Pr", "4e", 0.355, 0.6432, 0.6085], ["P", "4e", 0.2209, 0.5982, 0.9776], ["P", "4e", 0.3108, 0.0387, 0.8006], ["S", "4e", 0.1219, 0.7038, 0.111], ["S", "4e", 0.1246, 0.5539, 0.7903], ["S", "4e", 0.1584, 0.5219, 0.4278], ["S", "4e", 0.2462, 0.0576, 0.5775], ["S", "4e", 0.3492, 0.1959, 0.8545], ["S", "4e", 0.4093, 0.6628, 0.9309], ["S", "4e", 0.479, 0.5601, 0.3178]], "relaxed_in": "r²SCAN+rVV10", "starting_structure": "a calculated one from the Materials Project"}, "values": {"filled_shells": {"Tl 6s": {"electrons_per_atom": 2.0, "centre_eV": -3.65, "lower_mark_eV": -5.5, "upper_mark_eV": -0.6}, "Tl 6p": {"electrons_per_atom": 0.8, "centre_eV": null, "lower_mark_eV": null, "upper_mark_eV": -0.9}, "Pr 5d": {"electrons_per_atom": 1.8, "centre_eV": null, "lower_mark_eV": null, "upper_mark_eV": -0.8}, "P 3p": {"electrons_per_atom": 2.8, "centre_eV": null, "lower_mark_eV": null, "upper_mark_eV": -3.8}, "S 3p": {"electrons_per_atom": 4.5, "centre_eV": -2.27, "lower_mark_eV": -5.9, "upper_mark_eV": -0.5}}, "shares_within_0.3_eV_of_the_valence_band_top_percent": {"S 3p": 89, "Tl 6s": 5, "Pr 5d": 2, "Tl 6p": 1, "P 3p": 1, "the rest": 2}, "shares_within_0.3_eV_of_the_conduction_band_bottom_percent": {"S 3p": 36, "Pr 5d": 18, "Tl 6p": 9, "P 3p": 6, "the rest": 31}, "shares_of_the_highest_filled_state_percent": {"S 3p": 88, "Tl 6s": 9, "Pr 5d": 1, "the rest": 2}, "shares_of_the_lowest_empty_state_percent": {"S 3p": 33, "Pr 5d": 17, "Tl 6p": 12, "P 3p": 9, "the rest": 30}}, "ground_state": {"method": "r²SCAN+rVV10", "program": "our DFT code", "energy_above_hull_meV_per_atom": 0, "magnetic_order_without_4f_moments": "none"}, "notes_on_the_results": {"notes": ["Part of Tl 6p lies far down, among the s bands, which pull its lower mark down to −13.3 eV, and can pull its centre too, which comes out at −4.09 eV, so neither is given as a value.", "Part of Pr 5d lies far down, among the s bands, which pull its lower mark down to −10.8 eV, and can pull its centre too, which comes out at −2.94 eV, so neither is given as a value.", "Part of P 3p lies far down, among the s bands, which pull its lower mark down to −12.9 eV, and can pull its centre too, which comes out at −7.51 eV, so neither is given as a value."]}, "run_times": {"this_property": ["Our DFT code, r²SCAN+rVV10 single point with density of states (44 atoms, 3×3×3 k-mesh, 180-point k-mesh for the density of states): 4.2 min on 16 vCPUs (Intel Xeon)."]}}